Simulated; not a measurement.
{"formula": "Ra2MgPtO6", "space_group": "Fm-3m", "property": "magnetocrystalline anisotropy and orbital moments", "method": {"name": "r²SCAN with spin–orbit coupling, by second variation with a local stand-in for r²SCAN's exchange–correlation kernel in the spins' response", "program": "dft", "known_error": "On 20 ferromagnetic metals in our tests, given their measured structures and orders, it had the measured easy direction for 15 and the anisotropy constant within a factor of two for 10, but another order can reverse its sign."}, "notes": ["These values belong to the calculated collinear order, which may well not be the real one, and another order would have others.", "The finest k-mesh has 343 points, with 85 empty bands and a smearing of 0.1 eV.", "By its cubic symmetry the crystal has no anisotropy of second order.", "The remaining notes are on the crystal's structure and ground state.", "Nearly all the compounds of Ra from which the hull is built are copies of like elements' compounds, so a missing competing phase is likelier than usual.", "Without a U, r²SCAN can turn an insulating oxide or halide with moments into a metal.", "The magnetic orders were compared without spin–orbit coupling, which is strong on Pt, and can change which is lowest.", "r²SCAN can give a metal moments that are too large, or that the real one lacks, and can choose the wrong order."], "caution": "The crystal's structure or ground state is in some doubt; see the notes after the results.", "values": {"anisotropy_constant_MJ_per_m3": null}, "structure": {"cell": {"a": 8.212}, "sites": [["Ra", "8c", 0.25, 0.25, 0.25], ["Mg", "4a", 0, 0, 0], ["Pt", "4b", 0.5, 0.5, 0.5], ["O", "24e", 0.2596, 0, 0]], "relaxed_in": "r²SCAN", "starting_structure": "a guess, made by putting other elements into another crystal's structure, with its cell estimated from like compounds, by learned potentials and a fit to DFT's volumes"}, "ground_state": {"method": "r²SCAN", "program": "dft", "energy_above_hull_meV_per_atom": 11, "magnetic_order": "ferromagnetic"}, "notes_on_the_results": {"notes": ["None of the figures below is given as a value, since it is an oxide or a halide that comes out as a metal, which is often false and then spoils the anisotropy.", "Spin–orbit coupling is added to the collinear state by second variation. In r²SCAN the spin moments within atomic spheres are Pt 0.54, O 0.19 μB. The net spin moment gives μ₀M = 0.17 T.", "Orbital moments within atomic spheres, in second variation, with the spins along a, and positive where parallel to the atom's spin: Ra 0.006; Pt 0.119; O 0.021 μB.", "The remaining notes are on the crystal's structure and ground state.", "By the formula's charges, its Pt has four 5d electrons, and in an octahedron spin–orbit coupling usually leaves such an ion with no moment (J = 0). So the real crystal may well have no moments on Pt, and no order of them. In our tests K₂OsBr₆ and Ba₂YIrO₆ kept their moments even with the coupling, though both are really non-magnetic (Warzanowski et al., doi:10.1103/PhysRevB.108.125120, 2023; and Hammerath et al., arXiv:1707.06027, 2017)."]}, "run_times": {"this_property": ["r²SCAN single point with force-theorem magnetic anisotropy (10 atoms, 7×7×7 k-mesh, spin-polarised): 67 s on 4 vCPUs (Intel Xeon)."]}}